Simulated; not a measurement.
{"formula": "BeSnN2", "space_group": "Pna2_1", "property": "second-order optical susceptibility", "method": {"name": "r²SCAN perturbation theory to third order, for the electrons at low frequency with the ions held", "program": "The DFT code for the response for the crystal's structure, with our own scripts for the figures over directions", "known_error": "In our tests on 17 crystals with gaps over 1.5 eV in r²SCAN, a main entry was typically 15% from the one measured with infrared light and at worst 3 times it, in NaNO₂, and small entries were far rougher."}, "notes": ["The response has local fields but no excitons, and keeps r²SCAN's own gap, which is about 1.8 eV on its k-mesh, though a mesh can miss the band edges.", "d is half of χ⁽²⁾, in Voigt's notation with x, y and z along a, b and c. Symmetry, and Kleinman's at low frequency, gives the entries that aren't listed, and all change sign in the inverted crystal.", "A powder's d is Kurtz and Perry's root mean square over orientations, which ignores phase matching. The largest d is a size, without its sign.", "The values leave out spin–orbit coupling.", "The remaining notes are on the crystal's structure and ground state.", "The gap in r²SCAN is typically 20 to 30% too narrow, by our tests."], "structure": {"cell": {"a": 5.502, "b": 6.236, "c": 5.101}, "sites": [["Be", "4a", 0.0747, 0.1244, 0], ["Sn", "4a", 0.1036, 0.6223, 0.0032], ["N", "4a", 0.0527, 0.1014, 0.6532], ["N", "4a", 0.1032, 0.6472, 0.5959]], "relaxed_in": "r²SCAN", "starting_structure": "a guess, made by putting other elements into another crystal's structure, and relaxing or resizing it with learned potentials"}, "values": {"powder_d_pm_per_V": 2.0, "largest_d_with_pump_and_harmonic_polarised_alike_pm_per_V": 3.33, "light_polarised_for_that_d": "at θ = 55° from z and φ = 90° from x", "d_pm_per_V": {"d32": 2.93, "d31": -1.55, "d33": -0.27}, "refractive_indices_for_light_polarised": {"along a": 2.43, "along b": 2.449, "along c": 2.496}, "miller_ratio_pm_per_V": 0.016}, "ground_state": {"method": "r²SCAN", "program": "dft", "energy_above_hull_meV_per_atom": 57, "magnetic_order": "none"}, "notes_on_the_results": {"notes": ["Miller's ratio is the powder's d over the cube of the mean linear susceptibility. The run bounds its own numerical error at 0.05 pm/V in an entry of d, which leaves out the errors of the cutoff and the PAW data.", "The structure was relaxed with older ones."]}, "run_times": {"this_property": ["r²SCAN DFPT Raman tensors and χ⁽²⁾ with their ground state (16 atoms, 80 k-points, further k-points of its own for the field's response): 3.3 min on 16 vCPUs (Intel Xeon)."]}}